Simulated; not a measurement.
{"formula": "CsEuI2Cl", "space_group": "P4/mbm", "property": "Mössbauer parameters", "of": {"nucleus": "151Eu"}, "method": {"name": "r²SCAN+rVV10", "program": "dft", "known_error": "In our tests its isomer shifts missed 26 measured ones by 1.3 mm/s on average, of a range of 14."}, "notes": ["The parameters are for atoms at rest. Velocities are for the γ ray of 21.54 keV. The coupling is eQVzz, for the ground level's tabulated quadrupole moment Q of +903 mb (Stone, IAEA, INDC(NDS)-0833, 2021).", "The isomer shift is against EuF₃, from the density at the nucleus by a straight line that is fitted to the measured shifts of 26 sites. It spreads the shifts of Eu(II) about half as widely again as they are measured. For Eu(III) it has held only in oxides and a fluoride. Beside Cl and Br, r²SCAN left that ion partly divalent, and its shift 4 mm/s too low. We haven't compared this nucleus's calculated couplings with measured ones.", "Spin–orbit coupling is left out, which can move the gradients at and beside Eu and I. In our tests it moved some heavy elements' by next to nothing, and Bi's in Bi₂Se₃ by over half.", "The gradients are those of the magnetic state, whose order, uneven filling of the orbitals or slight distortion can give a site a gradient or an asymmetry that the structure's symmetry forbids.", "The remaining notes are on the crystal's structure and ground state.", "r²SCAN can make the volume of a compound of divalent Eu 5% too small.", "r²SCAN puts europium's filled 4f states too high, so the real gap may be much wider than r²SCAN's.", "With spin–orbit coupling a gap in r²SCAN+rVV10 is usually too narrow, so it needn't be nearer the real one than the gap without.", "r²SCAN+rVV10 can choose the wrong magnetic order, or give one to a crystal that really has none."], "caution": "The crystal's structure or ground state is in some doubt; see the notes after the results.", "structure": {"cell": {"a": 8.977, "c": 5.534}, "sites": [["Cs", "2c", 0, 0.5, 0.5], ["Eu", "2a", 0, 0, 0], ["I", "4g", 0.235, 0.735, 0], ["Cl", "2b", 0, 0, 0.5]], "relaxed_in": "r²SCAN+rVV10", "starting_structure": "a calculated one, made by putting other elements into a structure from the Materials Project or the Crystallography Open Database and relaxing it with the learned potential PET-OMat"}, "values": {"sites": {"Eu": {"isomer_shift_mm_per_s": -13.3, "quadrupole_coupling_mm_per_s": -16.59, "Vzz_1e21_V_per_m2": -13.2, "asymmetry": 0, "Vzz_axis": "along c (towards a neighbouring Cl)"}}}, "ground_state": {"method": "r²SCAN+rVV10", "program": "dft", "energy_above_hull_meV_per_atom": 71, "magnetic_order": "antiferromagnetic", "kind_of_order_is_decided_in_this_method": false}, "notes_on_the_results": {"notes": ["No hyperfine field is given, since in our tests at Eu and Gd its contact part was 3 to 8 times the whole measured field.", "The remaining notes are on the crystal's structure and ground state.", "The magnetic order is undecided, since the lowest states are too close to rank with confidence.", "The gap depends on the order: in r²SCAN+rVV10 and on the same k-points, another state, with a net moment of 7.0 μB per formula unit, has a gap that is 0.24 eV narrower."]}, "run_times": {"this_property": ["r²SCAN+rVV10 single point with electric field gradients (10 atoms, 90 k-points, spin-polarised): 53 s on 16 vCPUs (Intel Xeon)."]}}